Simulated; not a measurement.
{"formula": "NaZnVCl6", "space_group": "P-31c", "property": "refractive index and optical absorption", "method": {"name": "r²SCAN+U by independent particles, moved to HSE06's gap, without excitons, local fields, phonons or spin–orbit coupling", "program": "dft", "known_error": "We have no test on magnets, and in our tests on 54 other crystals with direct gaps over 1.2 eV, it missed the refractive index measured below the gap by 3% on average."}, "notes": ["In a magnet one shift for all transitions is crude, and those within an ion's own shell, which colour many such crystals, are missing.", "The onsets share the error of HSE06's gap. In our tests on 44 magnetic insulators of 3d metals, HSE06 missed the measured gap, mostly an edge of absorption, by 0.7 eV on average, and was usually too wide.", "The remaining notes are on the crystal's structure and ground state.", "In our tests on five chlorides and bromides, the gap in r²SCAN with a U was up to 1.5 eV too narrow.", "r²SCAN+U can choose the wrong magnetic order, or give one to a crystal that really has none."], "caution": "Some of these results are doubtful; see the notes after them.", "structure": {"cell": {"a": 6.261, "c": 12.196}, "sites": [["Na", "2b", 0, 0, 0], ["Zn", "2c", "1/3", "2/3", 0.25], ["V", "2d", "2/3", "1/3", 0.25], ["Cl", "12i", 0.0076, 0.3623, 0.6387]], "relaxed_in": "r²SCAN+U (U = 1 eV on V)", "starting_structure": "a calculated one from the Alexandria database"}, "values": {"refractive_index_at_long_wavelengths": 1.82, "electronic_permittivity": 3.3, "refractive_index_at_589_nm": 1.86, "refractive_index_at_589_nm_by_polarisation": {"across c": 1.88, "along c": 1.83}, "birefringence_at_long_wavelengths": 0.048, "birefringence_at_589_nm": 0.058, "abbe_number": 22, "onset_of_direct_absorption_at_1_per_μm_eV": 2.93, "onset_above_band_gap_eV": 0.1, "onset_of_direct_absorption_at_10_per_μm_eV": 5.36, "direct_absorption_at_589_nm_per_μm": 0, "efficiency_of_an_ideal_solar_cell_0.5_μm_thick_by_direct_absorption_percent": 2.7}, "ground_state": {"method": "r²SCAN+U", "program": "dft", "energy_above_hull_meV_per_atom": 22, "magnetic_order": "antiferromagnetic", "kind_of_order_is_decided_in_this_method": false}, "notes_on_the_results": {"notes": ["Every transition is moved up by 1.30 eV, which makes the least direct gap 2.83 eV, as in HSE06. That is also its band gap.", "The transition across r²SCAN+U's least direct gap is forbidden or nearly so: its Kane energy 2|p|²/m is under 0.01 eV. No transition at that point up to 3.0 eV higher has a mean Kane energy of 1 eV.", "Some polarisation reaches 1 per μm at 2.91 eV, and each has done so by 3.00 eV. But they don't all reach it at once until 3.67 eV. By axis, it is first reached at 2.93 eV across c and 2.92 eV along c.", "Up to 10 eV, the mean ε₂, smoothed by 0.1 eV, has peaks of 0.80 at 3.9 eV, 3.1 at 7.1 eV and 2.6 at 8.0 eV.", "Sunlight (AM1.5G) offers 2.9 mA/cm² above the band gap of 2.83 eV, of which a film 500 nm thick on a mirror, with no reflection at its front, absorbs 1.2. With only the radiative loss of a perfect absorber with that gap, a film's efficiency would be 2.7%.", "The order of its spins splits polarisations that the given structure makes alike, so the spread of the onsets is unsure, and the birefringence may owe something to that order.", "The remaining notes are on the crystal's structure and ground state.", "The magnetic order is undecided, since the lowest states are too close to rank with confidence.", "The gap depends on the order: in r²SCAN+U and on the same k-points, another state, with a net moment of 2.0 μB per formula unit, has a gap that is 0.21 eV narrower."]}, "run_times": {"this_property": ["HSE06 single point with band energies (36 atoms, 8 k-points, bands at 4 k-points, spin-polarised): 54 s on 32 vCPUs (AMD EPYC).", "r²SCAN+U single point with independent-particle optics (36 atoms, 54 k-points, 325 bands, k·p interpolation between the k-points, spin-polarised): 3.8 min on 16 vCPUs (Intel Xeon).", "r²SCAN+U single point with independent-particle optics (36 atoms, 54 k-points, 1 k-point for the optics, 80 empty bands, spin-polarised): 2.0 min on 16 vCPUs (Intel Xeon).", "Together these used 2.0 vCPU-hours."]}}